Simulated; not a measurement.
{"formula": "C9H16N2O6", "space_group": "Cc", "property": "spin–orbit splittings at the band edges", "method": {"name": "r²SCAN with spin–orbit coupling", "program": "dft", "known_error": "In our tests on 11 semiconductors with no atom heavier than tellurium, r²SCAN's split-off energies were typically 5% under the measured ones (in Carrier and Wei, arXiv:cond-mat/0403409), while its gaps are usually too narrow, and its spin splittings have had only one test against measurement (Sakano et al., arXiv:1205.3005)."}, "notes": ["The bands, and so the gap, were made self-consistent with spin–orbit coupling, with no atom moved.", "Coordinates of k are in the reciprocal axes of the conventional cell.", "The remaining notes are on the crystal's structure and ground state.", "The gap in r²SCAN+rVV10 is typically 20 to 30% too narrow, by our tests."], "caution": "The crystal's structure or ground state is in some doubt; see the notes after the results.", "values": {"r²SCAN_gap_without_the_coupling_eV": 5.23, "r²SCAN_gap_with_the_coupling_eV": 5.23, "valence_top_at": "near k = (0.53, 0.03, 0.19)", "conduction_bottom_at": "zone-boundary point k = (0, 1, 0)", "valence_spin_splitting_meV": 2, "conduction_spin_splitting_meV": 0, "conduction_spin_splitting_coefficient_α_eV_Å": "under 0.05"}, "structure": {"cell": {"a": 5.044, "b": 17.925, "c": 11.905, "beta": 93.26}, "sites": [["C", "4a", 0, 0.0713, 0], ["C", "4a", 0.0157, 0.2981, 0.253], ["C", "4a", 0.0085, 0.4028, 0.1197], ["C", "4a", 0.1434, 0.2609, 0.3593], ["C", "4a", 0.1776, 0.365, 0.2132], ["C", "4a", 0.2144, 0.3179, 0.4508], ["C", "4a", 0.2559, 0.4188, 0.309], ["C", "4a", 0.3971, 0.3772, 0.4074], ["C", "4a", 0.4532, 0.2974, 0.8984], ["H", "4a", 0.0752, 0.1498, 0.8775], ["H", "4a", 0.0336, 0.3449, 0.4769], ["H", "4a", 0.1342, 0.3739, 0.6611], ["H", "4a", 0.0762, 0.4439, 0.3399], ["H", "4a", 0.1619, 0.3161, 0.996], ["H", "4a", 0.2423, 0.0997, 0.3186], ["H", "4a", 0.2436, -0.008, 0.0366], ["H", "4a", 0.3229, 0.2322, 0.3352], ["H", "4a", 0.3062, 0.2899, 0.5245], ["H", "4a", 0.3573, 0.3435, 0.1767], ["H", "4a", 0.3163, 0.1825, 0.7702], ["H", "4a", 0.3121, 0.1418, 0.1446], ["H", "4a", 0.4052, 0.0336, 0.2453], ["H", "4a", 0.3804, 0.4633, 0.278], ["H", "4a", 0.4917, 0.2432, 0.6856], ["H", "4a", 0.5709, 0.0883, 0.3432], ["O", "4a", -0.0123, 0.3729, 0.0235], ["O", "4a", 0.1659, 0.0204, 0.9666], ["O", "4a", 0.2894, 0.2727, 0.9711], ["O", "4a", 0.3821, 0.0389, 0.6422], ["O", "4a", 0.4463, 0.3617, 0.8618], ["O", "4a", 0.4445, 0.4217, 0.5986], ["N", "4a", 0.419, 0.0861, 0.2821], ["N", "4a", 0.4709, 0.1436, 0.2011]], "relaxed_in": "r²SCAN+rVV10", "starting_structure": "a measured one from the Crystallography Open Database"}, "ground_state": {"method": "r²SCAN+rVV10", "program": "dft", "energy_above_hull_meV_per_atom": 141, "magnetic_order": "none"}, "notes_on_the_results": {"notes": ["Without the coupling, neither edge is a threefold level that lies clear of the other bands, so no split-off energy is given.", "Spins at the valence edge: the band's two branches lie 1.6 meV apart. The edge lies 0.199 Å⁻¹ from the zone-boundary point k = (0.5, 0.5, 0), where time reversal makes them meet, and 11 meV higher than the band there. That is more than the splitting, so the edge has been moved by something else, and no linear coefficient describes it.", "Spins at the conduction edge: the band's two branches lie within 1 meV of each other. Near the zone-boundary point k = (0, 1, 0) they have no splitting that is linear in k, or one with a coefficient under 0.05 eV Å.", "The remaining notes are on the crystal's structure and ground state.", "Its volume ends 6% smaller and its cell's a ends 7% shorter than in the measured structure from which it began. The calculation leaves out thermal and zero-point expansion."]}, "run_times": {"this_property": ["r²SCAN single point, 2 runs (66 atoms): 11 s (20 k-points) and 30 s (96 k-points) on 16 vCPUs (AMD EPYC).", "r²SCAN single point with band energies, 2 runs (66 atoms, 20 k-points): 23 s (bands at 29 k-points) and 32 s (bands at 60 k-points) on 16 vCPUs.", "r²SCAN+SOC single point with band energies (66 atoms, 20 k-points, with a search for the band edges over many further k-points): 1.8 min on 16 vCPUs (AMD EPYC).", "Together these used 54 vCPU-minutes."]}}